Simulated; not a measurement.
{"formula": "La2Rh7", "space_group": "R-3m", "property": "plasma frequency and Fermi velocity", "method": {"name": "r²SCAN", "program": "The DFT code and BoltzTraP2 26.3.1", "known_error": "In our tests on 28 metals, its plasma frequencies missed the measured ones by 13% in the median and were mostly too high, most of all in the magnets Fe and FeSn, at 1.7 and 2.6 times the measured."}, "notes": ["BoltzTraP2 interpolated the bands from 1344 irreducible k-points. The sums over the Fermi surface are at 300 K, without spin–orbit coupling. The plasma frequency is Drude's, unscreened. All electrons are taken to have one mean free path λ, which isn't calculated. Correlations that make electrons heavier are left out."], "structure": {"cell": {"a": 5.301, "c": 39.525}, "sites": [["La", "6c", 0, 0, 0.3534], ["La", "6c", 0, 0, 0.4497], ["Rh", "3a", 0, 0, 0], ["Rh", "6c", 0, 0, 0.1116], ["Rh", "6c", 0, 0, 0.2219], ["Rh", "9d", 0.5, 0, 0.5], ["Rh", "18h", 0.1668, 0.8332, 0.7243]], "relaxed_in": "r²SCAN", "starting_structure": "a calculated one from the Materials Project"}, "values": {"plasma_frequency_eV": 3.38, "rms_fermi_velocity_1e5_m_per_s": 2.95, "resistivity_times_mean_free_path_1e-16_ohm_m2": 13.8, "lowest_plasma_frequency_eV": 2.33, "highest_plasma_frequency_eV": 3.8, "resistivity_times_mean_free_path_along_best_axis_1e-16_ohm_m2": 11.4, "resistivity_times_mean_free_path_along_worst_axis_1e-16_ohm_m2": 23.9}, "ground_state": {"method": "r²SCAN", "program": "dft", "energy_above_hull_meV_per_atom": 10, "magnetic_order": "none"}, "notes_on_the_results": {"notes": ["The plasma frequency is 3.80 eV in the ab plane and 2.33 along c, with a root mean square of 3.38.", "The resistivity times λ is 11.4 × 10⁻¹⁶ Ω m² in the ab plane and 23.9 along c, with a harmonic mean of 13.8."]}, "run_times": {"this_property": ["r²SCAN single point with band energies, 11 runs (18 atoms, 169 k-points): from 10 s (bands at 42 k-points) to 70 s (bands at 595 k-points) on 16 vCPUs, summing to 7.9 min.", "BoltzTraP2, band interpolation and Boltzmann transport, 5 runs (18 atoms, 15 bands): from 4 s (42 irreducible k-points) to 17 s (1,344 irreducible k-points) on 4 vCPUs (AMD EPYC), summing to 34 s.", "Together these used 2.1 vCPU-hours."]}}